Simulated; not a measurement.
{"formula": "LiLaP4O12", "space_group": "C2/c", "property": "refractive index and optical absorption", "method": {"name": "r²SCAN by independent particles, moved to HSE06's gap, without excitons, local fields, phonons or spin–orbit coupling", "program": "dft", "known_error": "In our tests on 54 crystals with direct gaps over 1.2 eV, it missed the refractive index measured below the gap by 3% on average, while Abbe numbers were about a quarter too high, and absorption near the edge was often only half the measured."}, "notes": ["r²SCAN misplaces the f levels of La, so the transitions from or to them are unreliable.", "The onsets share the error of HSE06's gap. In our tests on 19 crystals other than halides to which it gave over 6 eV, HSE06 missed the measured gap, mostly an edge of absorption, by 0.65 eV on average, and was usually too narrow.", "Coordinates of k are in the reciprocal axes of the conventional cell.", "The remaining notes are on the crystal's structure and ground state.", "The gap in r²SCAN is typically 20 to 30% too narrow, by our tests."], "caution": "Some of these results are doubtful; see the notes after them.", "values": {"refractive_index_at_long_wavelengths": 1.58, "electronic_permittivity": 2.5, "refractive_index_at_589_nm": 1.59, "refractive_index_at_589_nm_by_polarisation": {"nearly perpendicular to the bc plane": 1.58, "along b": 1.58, "at 5° from c": 1.61}, "birefringence_at_long_wavelengths": 0.028, "birefringence_at_589_nm": 0.029, "abbe_number": 87, "onset_of_direct_absorption_at_1_per_μm_eV": 8.14, "onset_above_band_gap_eV": 0.01, "onset_of_direct_absorption_at_10_per_μm_eV": 8.25, "direct_absorption_at_589_nm_per_μm": 0, "efficiency_of_an_ideal_solar_cell_0.5_μm_thick_by_direct_absorption_percent": 0.0}, "structure": {"cell": {"a": 16.601, "b": 7.11, "c": 9.929, "beta": 126.52}, "sites": [["Li", "4e", 0, 0.1987, 0.25], ["La", "4e", 0, 0.6968, 0.25], ["P", "8f", 0.1389, 0.0618, 0.1658], ["P", "8f", 0.15, 0.3353, 0.5965], ["O", "8f", 0.0657, 0.0089, 0.2012], ["O", "8f", 0.076, 0.3926, 0.4177], ["O", "8f", 0.115, 0.2237, 0.0529], ["O", "8f", 0.1312, 0.3834, 0.7211], ["O", "8f", 0.1622, 0.1121, 0.5927], ["O", "8f", 0.2431, 0.093, 0.346]], "relaxed_in": "r²SCAN", "starting_structure": "a measured one from the Crystallography Open Database"}, "ground_state": {"method": "r²SCAN", "program": "dft", "energy_above_hull_meV_per_atom": 0, "magnetic_order": "none"}, "notes_on_the_results": {"notes": ["Every transition is moved up by 1.93 eV, which makes the least direct gap 8.14 eV, as in HSE06. That is also its band gap.", "The transition across r²SCAN's least direct gap, at a point near k = (0.08, 0.03, −0.31), is weak: its Kane energy 2|p|²/m is 0.09 eV, as a mean over polarisations. Several states lie at each end, and the Kane energy is summed over those at one end. The first transition at that point whose mean Kane energy is 1 eV or more lies 1.53 eV higher.", "The polarisations' onsets lie close together: their spread, from where one reaches 1 per μm to where all do, is 0.02 eV.", "Up to 15 eV, the mean ε₂, smoothed, has peaks of 0.54 at 8.4 eV, 0.93 at 9.7 eV and 3.5 at 12.7 eV.", "Spin–orbit coupling, which is left out, narrows the band gap by 0.07 eV, and may move the onsets by as much."]}, "run_times": {"this_property": ["HSE06 single point with band energies (36 atoms, 16 k-points, bands at 4 k-points): 43 s on 16 vCPUs (AMD EPYC).", "r²SCAN single point with independent-particle optics, 2 runs (36 atoms, 36 k-points): 15 s (1 k-point for the optics, 96 empty bands) and 3.8 min (134 empty bands) on 16 vCPUs (AMD EPYC).", "Together these used 76 vCPU-minutes."]}}